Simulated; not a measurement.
{"formula": "La3Mg2Au3Al", "space_group": "Amm2", "property": "Mössbauer parameters", "of": {"nucleus": "197Au"}, "method": {"name": "r²SCAN", "program": "dft", "known_error": "Those of linear gold(I) were 11 to 38% too small, and those of square-planar gold(III) up to 1.9 mm/s off, most of all where the measured one is near zero."}, "notes": ["Spin–orbit coupling is left out, which can move the gradients at and beside Au. In our tests it moved some heavy elements' by next to nothing, and Bi's in Bi₂Se₃ by over half.", "The line was fitted to shifts from −1.47 to +2.45 mm/s, so one outside that range may be further off."], "values": {"sites": {"Au1": {"isomer_shift_mm_per_s": null, "quadrupole_splitting_mm_per_s": -0.64, "Vzz_1e21_V_per_m2": -5.56, "asymmetry": 0.7, "Vzz_axis": "along c"}, "Au2": {"isomer_shift_mm_per_s": null, "quadrupole_splitting_mm_per_s": 3.72, "Vzz_1e21_V_per_m2": 35.0, "asymmetry": 0.1, "Vzz_axis": "along a"}}}, "structure": {"cell": {"a": 4.201, "b": 13.67, "c": 7.746}, "sites": [["La", "2a", 0, 0, 0], ["La", "4d", 0, 0.206, 0.3622], ["Mg", "4e", 0.5, 0.116, 0.6885], ["Au", "2a", 0, 0, 0.5591], ["Au", "4e", 0.5, 0.1653, 0.0704], ["Al", "2b", 0.5, 0, 0.3401]], "relaxed_in": "r²SCAN", "starting_structure": "a guess, made by putting other elements into another crystal's structure, and relaxing or resizing it with learned potentials"}, "ground_state": {"method": "r²SCAN", "program": "dft", "energy_above_hull_meV_per_atom": 6, "magnetic_order": "none"}, "notes_on_the_results": {"notes": ["The parameters are for atoms at rest. Velocities are for the γ ray of 77.3 keV. The splitting has the sign of eQVzz, for the ground level's tabulated quadrupole moment Q of +547 mb (Stone, IAEA, INDC(NDS)-0833, 2021). A site's number counts its element's sites in the structure's order.", "At Au1 the isomer shift comes out as +5.40 mm/s.", "At Au2 the isomer shift comes out as +6.90 mm/s.", "By Löwdin's projections in the DFT code, Au1's d orbitals hold 9.65 electrons, and dxy + dx²−y² − (dxz + dyz)/2 − dz² is +0.02, with z along the axis of Vzz; Au2's d orbitals hold 9.56 electrons, and dxy + dx²−y² − (dxz + dyz)/2 − dz² is +0.03, with z along the axis of Vzz. These counts move charge from anions to cations, so they compare only between sites with like neighbours, and to about 0.03 electron. A positive imbalance makes Vzz more positive, but uneven p orbitals, which aren't counted, often outweigh it.", "The isomer shift is against a source in Pt, from the density at the nucleus by a straight line that is fitted to the measured shifts of 12 sites. It misses those by nearly a fifth of their range, so the shift isn't given as a value."]}, "run_times": {"this_property": ["r²SCAN single point with electric field gradients (9 atoms, 1,792 k-points): 2.0 min on 4 vCPUs (Intel Xeon).", "r²SCAN single point with electric field gradients on a coarser k-mesh as a check (9 atoms, 960 k-points): 3.4 min on 4 vCPUs (Intel Xeon).", "r²SCAN single point (9 atoms, 420 k-points): 52 s on 4 vCPUs (AMD EPYC).", "Together these used 25 vCPU-minutes."]}}